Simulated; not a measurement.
{"formula": "In2S3", "space_group": "Cm", "property": "band gap under pressure", "method": {"name": "r²SCAN+rVV10, from cells of slightly less and more volume with the shape and atoms relaxed, at 0 K", "program": "dft", "known_error": "In our tests of r²SCAN on nine mostly stiff crystals without moments, the gap's dE/d ln V was on average 1.0 eV from the measured one and its dE/dP 7 meV per GPa, though a soft crystal's error per GPa can be many times that."}, "notes": ["Its molecules, chains or layers are only weakly bound to one another, so the modulus, and any slope per GPa, is rough.", "The remaining notes are on the crystal's structure and ground state.", "The gap in r²SCAN+rVV10 is typically 20 to 30% too narrow, by our tests."], "caution": "Some of these results are doubtful; see the notes after them.", "values": {"gap_slope_with_pressure_meV_per_GPa": -202, "gap_slope_with_log_volume_eV": 5.93, "least_direct_gap_slope_with_log_volume_eV": 3.12, "hydrostatic_bulk_modulus_GPa": 29.3}, "measured": ["Measured on In2S3 (I41/amd): bulk modulus 63 GPa (powder, high-pressure X-ray diffraction).", "Measured on In2S3 (I41/amd): bulk modulus 57 GPa (powder, 300 K, synchrotron X-ray diffraction in a diamond anvil cell).", "Measured on In2S3 (spinel, Fd-3m): pressure slope of the gap 76 meV/GPa (298 K, indirect gap, optical absorption)."], "structure": {"cell": {"a": 6.677, "b": 3.782, "c": 9.303, "beta": 104.37}, "sites": [["In", "2a", 0, 0, 0], ["In", "2a", 0.182, 0, 0.5982], ["S", "2a", 0.3723, 0, 0.1347], ["S", "2a", 0.5312, 0, 0.799], ["S", "2a", 0.8062, 0, 0.4641]], "relaxed_in": "r²SCAN+rVV10", "starting_structure": "a calculated one from the Alexandria database"}, "ground_state": {"method": "r²SCAN+rVV10", "program": "dft", "energy_above_hull_meV_per_atom": 27, "band_gap_eV": 1.37, "magnetic_order": "none"}, "notes_on_the_results": {"notes": ["With 2% less and more volume (steps of 0.02 in ln V), and the shape and atoms relaxed, the pressure changes by +0.66 and −0.52 GPa, which is a bulk modulus of 29.3 GPa. Each 1% of volume changes a by 0.16%, b by 0.11% and c by 0.72%, and the angles too.", "The r²SCAN+rVV10 gap changes by −124 meV when squeezed and by +114 meV when stretched, so dE/d ln V is 5.93 eV and dE/dP is −202.4 meV per GPa.", "The least direct gap changes by −66 meV when squeezed and by +59 meV when stretched, so its dE/d ln V is 3.12 eV and its dE/dP is −106.5 meV per GPa.", "Its elastic constants didn't settle whether the structure is mechanically stable, and these results are for it with its symmetry kept.", "The remaining notes are on the crystal's structure and ground state.", "The crystal lies 27 meV per atom above another structure of this formula, a measured one (COD 4000813) in space group I4_1/amd."]}, "run_times": {"this_property": ["r²SCAN+rVV10 relaxation in a fixed cell, 9 runs (5 atoms, 400 k-points): from 8 s (1 step) to 16 s (6 steps) on 16 vCPUs (AMD EPYC), summing to 1.8 min.", "r²SCAN+rVV10 single point with band energies, 3 runs (5 atoms, bands at 79 k-points): from 9 s (100 k-points) to 10 s (72 k-points) on 4 vCPUs (AMD EPYC), summing to 28 s.", "Together these used 31 vCPU-minutes."]}}